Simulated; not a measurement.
{"formula": "Mg4PdSb", "space_group": "C2/c", "property": "optical response and colour of a metal", "method": {"name": "r²SCAN", "program": "dft", "known_error": "In our tests on 21 metals, its reflectance near 633 nm missed the measured one by 4 percentage points in the median, but by 19 to 28 in copper, TiN and AuAl₂, and in an earlier test by 38 in VN."}, "notes": ["The spectrum is that of independent particles, without local fields or spin–orbit coupling. The free electrons' damping isn't calculated, but taken as 0.1 eV. The transitions between bands are smeared by 0.1 eV, and their lifetimes, which would smooth peaks and dips, are left out.", "A reflectance is a flat surface's at normal incidence, and the colour is that of its mirror reflection in daylight. They and ε are means over polarisations. The film is free-standing and has that mean ε, and the sunlight is AM1.5G. The sphere is far smaller than the wavelength, and a value for a range is a mean over photon energy.", "The lowest plasmon is taken as the first energy at which ε₁ rises through zero with an ε₂ under 2, or under 5 if that zero is sharp. The strongest peak of energy loss can lie far higher. Over 8 eV ε₁ often grazes zero, so the plasmon can be many eV wide, and another zero could have counted. Its energy hasn't been tested against measurement."], "structure": {"cell": {"a": 7.843, "b": 12.603, "c": 5.608, "beta": 104.18}, "sites": [["Mg", "8f", 0.1062, 0.1667, 0.0388], ["Mg", "8f", 0.2164, 0.4306, 0.3992], ["Pd", "4e", 0, 0.0015, 0.25], ["Sb", "4e", 0, 0.6391, 0.25]], "relaxed_in": "r²SCAN", "starting_structure": "a calculated one from the Alexandria database"}, "values": {"unscreened_plasma_energy_of_free_electrons_eV": 3.37, "least_unscreened_plasma_energy_over_polarisations_eV": 2.91, "polarisation_of_plasmon_and_onset": "in the direction in which the crystal conducts best", "lowest_plasmon_eV": 11.71, "interband_onset_eV": null, "reflectance_percent": {"450 nm": 61, "550 nm": 60, "633 nm": 62, "650 nm": 62}, "permittivity_at_633_nm": {"ε1": -4.2, "ε2": 26}, "interband_ε2": {"0.5 eV": 31, "0.75 eV": 34, "1 eV": 32, "1.25 eV": 32, "1.5 eV": 32, "2 eV": 25, "3 eV": 13, "5 eV": 4.1}, "plasmonic_quality_−ε1/ε2_at_633_nm": 0.16, "colour_CIELAB": {"L*": 82, "a*": 1, "b*": 0, "C*": 1}, "sunlight_absorbed_by_an_opaque_piece_percent": 40, "daylight_through_a_10_nm_film_percent": 20, "width_of_hyperbolic_range_eV": 0.0, "absorption_of_a_small_sphere_in_water_um2_per_um3": {"400 to 700 nm": 15, "700 to 1350 nm": 4.0}, "mean_interband_ε2_from_800_to_2500_nm": 32}, "ground_state": {"method": "r²SCAN", "program": "dft", "energy_above_hull_meV_per_atom": 95, "magnetic_order": "none"}, "notes_on_the_results": {"notes": ["The free electrons' plasma energy is 3.37 eV (4.1 at 47° from a, 2.9 at 32° from c and 2.9 along b). The plasmon is given for light polarised in the direction in which the crystal conducts best. With the transitions between bands, the lowest plasmon lies at 11.71 eV, where that polarisation's ε₁ rises through zero and ε₂, with the free electrons' part, is 0.59.", "For light polarised in the direction in which the crystal conducts best, the ε₂ of the transitions between bands is already over 1 at 0.3 eV, the lowest energy that is looked at, so no onset is given. A clear window, in which it stays under 1 just above the plasmon, is looked for only where the plasmon lies under 5 eV.", "At 633 nm, by axis, ε is −9.5 + 21i at 51° from a, −3.8 + 24i at 37° from c and 0.66 + 32i along b. Depending on the polarisation, the reflectance runs from 60 to 64%, a contrast of 4 points.", "The absorption of a small sphere of it in water has no strong, clear peak between 0.5 and 5 eV, but rises to 126 μm² per μm³ by 5 eV. The sphere's plasmon needs ε₁ near −3.5 and a small ε₂.", "From 0.47 eV to 1.98 eV, ε₁ is negative for one polarisation and positive for another. But to count as hyperbolic it has to be larger in size than ε₂ in both, and no such range is 0.05 eV wide. Within that stretch it comes nearest at 0.54 eV, where ε is −16 + 51i at 44° from a and 8.9 + 28i at 29° from c."]}, "run_times": {"this_property": ["r²SCAN single point with independent-particle optics (12 atoms, 240 k-points, 160 bands, k·p interpolation between the k-points): 54 s on 16 vCPUs (AMD EPYC)."]}}